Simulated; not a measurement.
{"formula": "BaMg4Ag", "space_group": "Pmma", "property": "electric field gradients and quadrupole couplings", "method": {"name": "r²SCAN", "program": "dft", "known_error": "In our tests on 74 crystals, 83 quadrupole couplings of various elements lay typically 10% from the measured ones, and within 25% four times in five, though small ones can be far off."}, "notes": ["The gradients are for atoms at rest. Vzz is the tensor's principal value of largest size. A coupling is the size of eQVzz/h, for the isotope's tabulated quadrupole moment Q (Stone, IAEA, INDC(NDS)-0833, 2021). A site's number counts its element's sites in the structure's order."], "caution": "Some of these results are doubtful; see the notes after them.", "structure": {"cell": {"a": 8.926, "b": 4.539, "c": 8.227}, "sites": [["Ba", "2e", 0.25, 0, 0.4046], ["Mg", "2a", 0, 0, 0], ["Mg", "2f", 0.25, 0.5, 0.0457], ["Mg", "4j", 0.0649, 0.5, 0.7254], ["Ag", "2e", 0.25, 0, 0.8143]], "relaxed_in": "r²SCAN", "starting_structure": "a calculated one from the Alexandria database"}, "values": {"sites": {"Ba": {"Vzz_1e21_V_per_m2": 3.52, "asymmetry": 0.78, "isotope": "137Ba", "quadrupole_coupling_size_MHz": 20.1, "highest_NQR_line_MHz": 11.0}, "Mg1": {"Vzz_1e21_V_per_m2": -1.6, "asymmetry": 0.13, "Vzz_axis": "towards a neighbouring Ag", "isotope": "25Mg", "quadrupole_coupling_size_MHz": 7.71, "highest_NQR_line_MHz": 2.3}, "Mg2": {"Vzz_1e21_V_per_m2": -0.22, "asymmetry": 0.62, "Vzz_axis": "along b", "isotope": "25Mg", "quadrupole_coupling_size_MHz": 1.08, "highest_NQR_line_MHz": 0.303}, "Mg3": {"Vzz_1e21_V_per_m2": 0.77, "asymmetry": 0.2, "Vzz_axis": "at 87° to its shortest bond (to Ag)", "isotope": "25Mg", "quadrupole_coupling_size_MHz": 3.72, "highest_NQR_line_MHz": 1.11}, "Ag": {"Vzz_1e21_V_per_m2": 3.77, "asymmetry": 0.33}}}, "ground_state": {"method": "r²SCAN", "program": "dft", "energy_above_hull_meV_per_atom": 26, "magnetic_order": "none"}, "notes_on_the_results": {"notes": ["At Mg2, a coarser mesh of k-points changes the gradient by 18%.", "At Ba and Ag, a coarser mesh of k-points may change the gradient by up to a quarter, or by 0.04 × 10²¹ V/m² where it is small."]}, "run_times": {"this_property": ["r²SCAN single point with electric field gradients, 2 runs (12 atoms): 10 s (270 k-points) and 17 s (588 k-points) on 16 vCPUs (AMD EPYC)."]}}